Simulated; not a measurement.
{"formula": "TlLaGeSe4", "space_group": "Pbca", "property": "point defect", "of": {"defect": "Se vacancy", "site": ["Se", "8c", 0.0932, 0.6605, 0.7031]}, "method": {"name": "HSE06 supercell at one k-point, with the atoms held where r²SCAN+rVV10 left them after a search in PBEsol, and corrected for its size", "program": "VASP 6.6.1, with our DFT code for the band gap and the permittivities, and pydefect 0.10.1 for the correction", "known_error": "Seven anion vacancies' levels were 0.5 eV from measured ones on average."}, "notes": ["Only the nearest neighbours are listed, so longer bonds may be left out.", "The remaining notes are on the crystal's structure and ground state.", "The gap in r²SCAN+rVV10 is typically 20 to 30% too narrow, by our tests.", "With spin–orbit coupling a gap in r²SCAN+rVV10 is usually too narrow, so it needn't be nearer the real one than the gap without."], "caution": "Some of these results are doubtful; see the notes after them.", "values": {"host_band_gap_eV": 1.99, "stable_charges": [2, 0], "further_charges_may_be_stable": true, "transition_levels": [{"charges": "+2/0", "above_valence_band_eV": 0.57, "below_conduction_band_eV": 1.42}]}, "structure": {"cell": {"a": 7.132, "b": 19.116, "c": 11.54}, "sites": [["Tl", "8c", 0.1695, 0.1969, 0.2476], ["La", "8c", 0.2277, 0.0664, 0.8935], ["Ge", "8c", 0.2158, 0.1134, 0.5564], ["Se", "8c", 0.0331, 0.685, 0.0015], ["Se", "8c", 0.0726, 0.5844, 0.4069], ["Se", "8c", 0.0932, 0.6605, 0.7031], ["Se", "8c", 0.1232, 0.0047, 0.6411]], "relaxed_in": "r²SCAN+rVV10", "starting_structure": "a measured one from the Crystallography Open Database"}, "ground_state": {"method": "r²SCAN+rVV10", "program": "our DFT code", "energy_above_hull_meV_per_atom": 0, "magnetic_order": "none"}, "notes_on_the_results": {"notes": ["Charges from +2 to 0 were calculated, in a supercell of 112 atoms whose images lie 13.6 Å apart. There, at one mean-value k-point, away from Γ, VASP relaxed eight defect structures with PBEsol, and then, with r²SCAN+rVV10, the best at each charge that the defect held. A relaxation stops, often at its first step in the second functional, once it is predicted to gain under 4 meV more in the first or 8 meV in the second, and that gain is counted. One that runs out of steps may have up to 50 meV left. The size correction (after Kumagai and Oba) uses a static permittivity taken as 14.4 to 19.1 by axis. In our DFT code's perturbation theory with r²SCAN a polar vibration is too near zero in frequency to fix the permittivity, and that vibration is taken as real and very soft. Of three sites it is on the one that is lowest at a charge of +2, by 0.27 and 0.30 eV in PBEsol. Its other charges were started only there, and on another site its levels may differ. Of the four sites that Se has, only three were calculated.", "VASP then ran HSE06 on three of the defect's structures and on the perfect cell, with the atoms held. Those are the states that were stable in r²SCAN or might become so, and the hybrid hasn't tested any other charge. The valence-band top is the perfect cell's highest level, moved by r²SCAN's step from its k-point to the true top, and the gap of 2.0 eV is HSE06's by our DFT code. These values leave out spin–orbit coupling, which narrows the ground state's gap by 0.13 eV.", "As the Fermi level rises through the gap, the defect's charge goes from +2 to 0. (+2/0) lies 0.57 eV above the valence-band top and 1.42 eV below the conduction-band bottom. It takes more than one electron at once (negative U), and there the charge +1 lies 0.17 eV higher. No negative state was found to be stable in the gap.", "Counting from the valence-band top, the study from r²SCAN+rVV10's energies, in the same gap, has (+2/0) at 0.43 eV.", "At a charge of +2, one Ge atom nearby moves 1.1 Å away from the site, and then has 4 Se at 2.29 to 2.62 Å. At a charge of 0, its nearest Ge (at first 2.35 Å away) moves about 0.55 Å inwards.", "No run was made at a negative charge, since the search stops where PBEsol shows no level of the defect's own for more electrons, so such a state isn't ruled out.", "The remaining notes are on the crystal's structure and ground state.", "The ground state's band edges weren't searched for again with spin–orbit coupling, so its gap with that may be too wide."]}, "run_times": {"this_property": ["Our DFT code, r²SCAN single point (56 atoms, 6 k-points): 1.7 min on 4 vCPUs (Intel Xeon).", "Our DFT code, r²SCAN single point (56 atoms, 30 k-points): 59 s on 16 vCPUs (Intel Xeon).", "Our DFT code, r²SCAN single point with band energies, 5 runs (56 atoms): from 33 s (6 k-points, bands at 23 k-points) to 1.8 min (6 k-points, bands at 42 k-points) on 16 vCPUs, summing to 4.8 min.", "Our DFT code, HSE06 single point with band energies (56 atoms, 4 k-points, bands at 3 k-points): 17 min on 32 vCPUs (Intel Xeon).", "Our DFT code, r²SCAN DFPT Γ-point phonons, permittivity and Born charges with their ground state (56 atoms, 12 k-points, further k-points of its own for the field's response): 16 min on 16 vCPUs (Intel Xeon).", "pydefect, finite-size charge corrections, 10 runs: 2 to 4 s each on 4 vCPUs, summing to 26 s.", "Its runs, timed or not, include those on the perfect crystal, and the semilocal search for the defect's structures."]}}